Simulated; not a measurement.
{"formula": "Ti3N2", "space_group": "R-3m", "property": "phonon-limited electrical resistivity", "method": {"name": "Harmonic phonons and their coupling to the electrons by linear response in r²SCAN, without spin–orbit coupling, and then the Boltzmann equation, whose result our own script scales to the converged plasma energy", "program": "dft", "known_error": "In our tests it gave 0.35 to 1.6 times the measured resistivities of 37 compounds, and typically 0.85 times."}, "notes": ["The mesh of phonons stands for a supercell 11 Å wide. The electrons' smearing of 0.4 eV, with which the phonons were calculated, can hide a weak charge-density wave. For the sums over the Fermi surface, the phonons and their coupling were interpolated onto a much denser mesh.", "The resistivity that is given without an axis is the inverse of the conductivity's mean over directions, the mean free path is a mean too, and the plasma energy a root mean square.", "In our tests on 20 superconductors, λ in r²SCAN was typically 1.5 times the value inferred from experiment."], "caution": "Some of these results are doubtful; see the notes after them.", "values": {"resistivity_300K_microohm_cm": 42, "resistivity_by_axis_300K_microohm_cm": {"a": 51, "c": 30}, "resistivity_rise_300K_percent_per_K": 0.46, "resistivity_77K_microohm_cm": 2.5, "resistivity_of_8nm_wire_along_best_of_three_axes_300K_microohm_cm": 49, "current_weighted_mean_free_path_300K_nm": 5.4, "drude_lifetime_300K_fs": 15, "electronic_thermal_conductivity_by_wiedemann_franz_300K_W_per_m_K": 18, "plasma_energy_eV": 2.8, "plasma_energy_by_axis_eV": {"a": 2.5, "c": 3.4}, "root_mean_square_fermi_speed_1e6_m_per_s": 0.31, "states_of_both_spins_at_fermi_level_per_eV_per_atom": 0.35, "electron_phonon_coupling_lambda": 0.33, "transport_electron_phonon_coupling": 0.36, "phonon_energy_below_which_half_of_the_transport_coupling_lies_meV": 33, "phonon_energy_below_which_half_of_the_resistivity_at_77K_lies_meV": 26}, "structure": {"cell": {"a": 2.997, "c": 21.503}, "sites": [["Ti", "3a", 0, 0, 0], ["Ti", "6c", 0, 0, 0.2221], ["N", "6c", 0, 0, 0.391]], "relaxed_in": "r²SCAN", "starting_structure": "a guess, made by putting other elements into another crystal's structure, and relaxing or resizing it with learned potentials"}, "ground_state": {"method": "r²SCAN", "program": "dft", "energy_above_hull_meV_per_atom": 10, "magnetic_order": "none"}, "notes_on_the_results": {"notes": ["In μΩ cm, the resistivity is 1207 times the transport coupling, λ_tr, over the square of the plasma energy in eV, times 0.80 for how fully 300 K excites the phonons, and times 0.97 for the rest: the current favours the states that scatter least, and the bands change within kT of the Fermi level. The rise with temperature and the value at 77 K are by Ziman's formula, which at 77 K lay 10 to 80% above the full Boltzmann equation in our tests.", "The wire is a square one along c, the best of three directions at right angles, whose walls scatter every electron diffusely. Wires in other directions may differ: in our two tests on cubic metals, they gave up to 7% more in NiAl, and about twice as much in ReO₃.", "The mean free path isn't scaled to the converged plasma energy, and its convergence with the mesh for the Fermi surface wasn't checked. With an eighth of the points on the mesh for the Fermi surface, the resistivity comes out within 1%, and the wire's differs by under 1%. The full mesh's density of states is within 3% of the converged one. The phonons' own mesh wasn't refined. The phonons were calculated directly at none of the wavevectors that would double the primitive cell, so an instability there could be missed."]}, "run_times": {"this_property": ["r²SCAN single point, 2 runs (5 atoms): 6 s (200 k-points) and 12 s (2,000 k-points) on 4 vCPUs (Intel Xeon).", "r²SCAN relaxation (5 atoms, 784 k-points, 4 steps): 11 s on 4 vCPUs (Intel Xeon).", "r²SCAN DFPT electron–phonon coupling with its ground state, Boltzmann resistivity and Eliashberg equations (5 atoms, 675 k-points, 25-point q-mesh, 12,800-point fine k- and q-mesh): 18 min on 16 vCPUs (AMD EPYC).", "Together these used 4.7 vCPU-hours."]}}